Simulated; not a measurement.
{"formula": "BaSe2", "space_group": "C2/m", "property": "spin–orbit splittings at the band edges", "method": {"name": "r²SCAN with spin–orbit coupling", "program": "dft", "known_error": "In our tests on 11 semiconductors with no atom heavier than tellurium, r²SCAN's split-off energies were typically 5% under the measured ones (in Carrier and Wei, arXiv:cond-mat/0403409), while its gaps are usually too narrow, and its spin splittings have had only one test against measurement (Sakano et al., arXiv:1205.3005)."}, "notes": ["The bands, and so the gap, were made self-consistent with spin–orbit coupling, with no atom moved.", "The crystal has an inversion, which with time reversal keeps every level twofold, so no band's spins are split."], "caution": "The crystal's structure or ground state is in some doubt; see the notes after the results.", "values": {"r²SCAN_gap_without_the_coupling_eV": 0.97, "r²SCAN_gap_with_the_coupling_eV": 0.96, "valence_spin_splitting_meV": 0, "valence_spin_splitting_coefficient_α_eV_Å": 0, "conduction_spin_splitting_meV": 0, "conduction_spin_splitting_coefficient_α_eV_Å": 0}, "structure": {"cell": {"a": 6.373, "b": 6.24, "c": 5.275, "beta": 114.93}, "sites": [["Ba", "2a", 0, 0, 0], ["Se", "4i", 0.4358, 0, 0.7467]], "relaxed_in": "r²SCAN+rVV10", "starting_structure": "a calculated one from the Alexandria database"}, "ground_state": {"method": "r²SCAN+rVV10", "program": "dft", "energy_above_hull_meV_per_atom": 45, "magnetic_order": "none"}, "notes_on_the_results": {"notes": ["Without the coupling, neither edge is a threefold level that lies clear of the other bands, so no split-off energy is given.", "The remaining notes are on the crystal's structure and ground state.", "The crystal's relaxation began in space group P-1 with 3 atoms in the primitive cell, and ended within 0.03 Å of the higher symmetry of space group C2/m.", "Another structure of this formula, a measured one (COD 7221479) in space group C2/c, lies 35 meV per atom below the crystal.", "At its size, the gap in r²SCAN+rVV10 is typically 20 to 40% too narrow, by our tests, and can be under half the real one."]}, "run_times": {"this_property": ["r²SCAN single point, 2 runs (3 atoms): 7 s (96 k-points) and 15 s (432 k-points) on 4 vCPUs (AMD EPYC).", "r²SCAN single point with band energies, 4 runs (3 atoms, 96 k-points): from 6 s (bands at 15 k-points) to 10 s (bands at 342 k-points) on 4 vCPUs (AMD EPYC), summing to 32 s.", "r²SCAN+SOC single point with band energies (3 atoms, 96 k-points, with a search for the band edges over many further k-points): 10 s on 16 vCPUs (AMD EPYC).", "Together these used 6.3 vCPU-minutes."]}}